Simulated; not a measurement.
{"formula": "IrCl4F6", "space_group": "P2_1/c", "property": "plasma frequency and Fermi velocity", "method": {"name": "r²SCAN+rVV10", "program": "The DFT code and BoltzTraP2 26.3.1", "known_error": "In our tests on 28 metals, its plasma frequencies missed the measured ones by 13% in the median and were mostly too high, most of all in the magnets Fe and FeSn, at 1.7 and 2.6 times the measured."}, "notes": ["BoltzTraP2 interpolated the bands from 444 irreducible k-points. The sums over the Fermi surface are at 300 K, without spin–orbit coupling. The plasma frequency is Drude's, unscreened. All electrons are taken to have one mean free path λ, which isn't calculated. Correlations that make electrons heavier are left out.", "These are the figures of the magnetic order that is given, and can change much with that order.", "The remaining notes are on the crystal's structure and ground state.", "The crystal's molecules are separate and have unpaired electrons, so the run could miss a gap that needs those to stay on their own molecules, or the molecules to distort or pair up.", "Without a U, r²SCAN+rVV10 can turn an insulating oxide or halide with moments into a metal.", "The magnetic orders were compared without spin–orbit coupling, which is strong on Ir, and can change which is lowest.", "r²SCAN+rVV10 can give a metal moments that are too large, or that the real one lacks, and can choose the wrong order."], "caution": "The crystal's structure or ground state is in some doubt; see the notes after the results.", "structure": {"cell": {"a": 4.992, "b": 11.003, "c": 7.298, "beta": 95.97}, "sites": [["Ir", "2a", 0, 0, 0], ["Cl", "4e", 0.2052, 0.1447, 0.5361], ["Cl", "4e", 0.4774, 0.6518, 0.1048], ["F", "4e", 0.1113, 0.628, 0.3594], ["F", "4e", 0.1704, 0.573, 0.7108], ["F", "4e", 0.3101, 0.0864, 0.9664]], "relaxed_in": "r²SCAN+rVV10", "starting_structure": "a calculated one from the Materials Project"}, "values": {"plasma_frequency_eV": 0.24, "rms_fermi_velocity_1e5_m_per_s": 0.55, "resistivity_times_mean_free_path_1e-16_ohm_m2": 525, "lowest_plasma_frequency_eV": 0.21, "highest_plasma_frequency_eV": 0.28, "resistivity_times_mean_free_path_along_best_axis_1e-16_ohm_m2": 381, "resistivity_times_mean_free_path_along_worst_axis_1e-16_ohm_m2": 653, "spin_polarisation_of_current_percent": -99}, "ground_state": {"method": "r²SCAN+rVV10", "program": "dft", "energy_above_hull_meV_per_atom": 3, "magnetic_order": "ferromagnetic", "kind_of_order_is_decided_in_this_method": false}, "notes_on_the_results": {"notes": ["The plasma frequency is 0.28 eV at 6° from a, 0.22 at 6° from the normal to the ab plane and 0.21 along b, with a root mean square of 0.24.", "The resistivity times λ is 381 × 10⁻¹⁶ Ω m² at 5° from a, 639 along b and 653 at 5° from the normal to the ab plane, with a harmonic mean of 525.", "The mean plasma frequency is 0.02 eV for the majority spin and 0.24 eV for the minority spin, which add in squares. In these sums the two spins have 0.00 and 0.14 states per eV and atom. With one relaxation time, the current's spin polarisation is 99%, in favour of the minority spin.", "The remaining notes are on the crystal's structure and ground state.", "The magnetic order is undecided, since the lowest states are too close to rank with confidence.", "Spin–orbit coupling takes the ground state's density of states at the Fermi level from 0.30 to 0.53 per eV per atom. So large a change may come from a sharp peak, and is then unreliable."]}, "run_times": {"this_property": ["r²SCAN+rVV10 single point with band energies, 6 runs (22 atoms, 288 k-points, spin-polarised): from 52 s (bands at 222 k-points) to 84 s (bands at 320 k-points) on 16 vCPUs (AMD EPYC), summing to 6.6 min.", "BoltzTraP2, band interpolation and Boltzmann transport, 3 runs (22 atoms, 18 bands): from 3 s (72 irreducible k-points) to 4 s (444 irreducible k-points) on 4 vCPUs (Intel Xeon), summing to 10 s.", "Together these used 1.8 vCPU-hours."]}}